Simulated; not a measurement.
{"formula": "SmPdGa", "space_group": "Pnma", "property": "surface energy and work function", "of": {"face": "(0 0 1)", "termination": "Sm, with Pd at 0.79 Å beneath it as cut"}, "method": {"name": "r²SCAN on a slab", "program": "our DFT code", "known_error": "In our r²SCAN tests, work functions were 0.2 eV too low on average and up to 0.7 (37 faces of 16 crystals), and five elements' mean surface energies within 21% of measurement; compounds' are untested."}, "notes": ["The surface stress is rough: in our test on one face of a metal, it went from 0.8 to 1.9 N/m with the mesh and the thickness.", "The cut breaks 18.8 Sm–Ga (3.10 to 3.15 Å), 18.8 Sm–Pd (3.07 to 3.43 Å), 6.3 Pd–Ga (2.62 Å) and 6.3 Sm–Sm (3.64 Å) bonds per nm², for the two new faces together.", "The slab is bare and stoichiometric. A learned potential (PET-OMat) chose its cut and starting positions, from which r²SCAN relaxed it. A reconstruction may have been missed, and no other thickness was tried.", "The remaining notes are on the crystal's structure and ground state.", "Sm is calculated as trivalent, with its 4f electrons held in the core, so their moment and levels are left out. Its PAW file is pslibrary's, regenerated with an added f projector that was set by agreement with VASP."], "caution": "The crystal's structure or ground state is in some doubt; see the notes after the results.", "structure": {"cell": {"a": 7.096, "b": 4.502, "c": 7.617}, "sites": [["Sm", "4c", 0.0198, 0.25, 0.1981], ["Pd", "4c", 0.2889, 0.25, 0.9059], ["Ga", "4c", 0.1754, 0.25, 0.5779]], "relaxed_in": "r²SCAN", "starting_structure": "a calculated one from the Materials Project", "slab": {"atoms": 24, "thickness_A": 15.2, "surface_cell": {"a": 4.5, "b": 7.1, "gamma": 90.0}}}, "values": {"surface_energy_J_per_m2": 1.48, "work_function_eV": 3.05, "tensile_surface_stress_averaged_over_directions_N_per_m": 1.6, "outer_atoms_move_out_from_slab_middle_A": {"Sm": -0.21}}, "ground_state": {"method": "r²SCAN", "program": "our DFT code", "energy_above_hull_meV_per_atom": 0, "magnetic_order_without_4f_moments": "none"}, "notes_on_the_results": {"notes": ["The remaining notes are on the crystal's structure and ground state.", "Learned potentials relaxed some other structures of this formula and put them higher, and DFT didn't calculate them, so one may still be lower."]}, "run_times": {"this_property": ["The learned potential PET-OMat, first guess at the structure, which DFT may not use (12 atoms): 9 s on 4 vCPUs (Intel Xeon).", "The learned potential PET-OMat, screening and relaxations of candidate slabs, 3 runs (at most 112 atoms): from 37 s (1 face) to 3.4 min (13 faces) on 16 vCPUs (Intel Xeon), summing to 4.6 min.", "Our DFT code, r²SCAN relaxation in a fixed cell (24 atoms, 32 k-points, cell with vacuum, 7 steps): 1.7 min on 4 vCPUs (Intel Xeon 6975P-C).", "Our DFT code, r²SCAN relaxation in a fixed cell, 2 runs (24 atoms, cell with vacuum, 5 steps): 40 s (48 k-points) and 49 s (40 k-points) on 16 vCPUs.", "Our DFT code, r²SCAN single point, 3 runs: from 84 s (12 atoms, 960 k-points) to 3.1 min (12 atoms, 936 k-points) on 4 vCPUs (Intel Xeon), summing to 6.3 min.", "Our DFT code, r²SCAN single point, 3 runs: from 18 s (12 atoms, 864 k-points) to 76 s (24 atoms, 96 k-points, cell with vacuum) on 16 vCPUs, summing to 2.6 min.", "Together these used 2.9 vCPU-hours.", "These runs were for 3 cuts of its faces together."]}}